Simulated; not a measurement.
{"material": "amorphous Nb₀.₈Ge₀.₂O₂.₄ on 4H-SiC", "family": "amorphous insulators on GaN and silicon carbide", "design": {"channel": "4H-SiC", "host": "Nb", "guest": "Ge", "share": 0.2, "nitrogen": 0}, "what": "one cell of amorphous Nb₀.₈Ge₀.₂O₂.₄", "formula": "Nb24Ge6O72", "method": "Quenched from the melt with the learned potential PET-MAD, which also gave the vibrations, and relaxed with its cell in r²SCAN (our DFT code). The gap with vibrations is from one snapshot, so its difference from the gap at rest is noisy. A gap is at Γ. It passes over one filled level for every 20 anions, and up to as many empty ones that are spread over fewer than ten atoms. Our DFT code is version 0.2.0, and VASP is version 6.6.1, in our patched build r10. PET-MAD gives forces in two ways, as the gradient of its energy and by a quicker direct prediction, which needn't agree with it. This cell was quenched with the gradient, and the glasses in the method's own check against measurements with the direct forces. The optical permittivity is from r²SCAN in VASP.", "check_against_measurements": {"summary": "Barriers for holes were compared with 18 photoemission values from three groups, mostly of simple oxides on GaN. A change of insulator within one group's values was 0.63 eV off, against 1.03 eV for predicting no change, but among the metal oxides alone it was hardly better than predicting no change. Barriers for electrons failed the same check (1.6 eV off, no better than no change), and oxynitrides, the interface's own dipole and the other properties are unchecked.", "properties": {"barrier for holes": {"bar": "missed, with an error in a change of 0.63 eV, where 0.5 was allowed and predicting no change gives 1.03", "least_change_taken_as_resolved": "0.65 eV"}}, "failed": {"barrier for electrons": "an error in a change of 1.63 eV, against a bar of 0.50 and 1.60 for predicting no change"}}, "known_limit": "Against 12 measured cases on GaN and SiC, ten of this method's conduction edges were within about 0.8 eV, as often high as low. MgO's was about 3 eV too low, and that of an oxide of Al and Ti 1.5 eV too high. So a change in the barrier for electrons between insulators was no better than predicting none.", "caveats": ["By our own rule, a cell is partly crystallised if its cations' strongest Bragg peak is over half a perfect crystal's. Glassy ones have 0.15 to 0.4 of it, and some lie between.", "The hybrid's gaps of these glasses can miss those of real films by about 2 eV either way. Silica's is 9.9 eV against a measured 8.9 (Afanas'ev and Stesmans, 2000), and MgO's barriers on GaN are 2.3 eV for holes and 0.1 for electrons, against a measured 1.2 and 2.8 (Supardan and colleagues, 2019)."], "quench_ps": 14.1, "partly_crystallised": false, "density_g_cm3": 3.95, "optical_permittivity_zz": 3.86, "gap_ev": {"r2scan": 3.625, "hse06": 4.677, "dielectric_dependent_pbe0": 5.526, "dielectric_dependent_pbe0_with_vibrations": 5.201}, "cations": {"Ge": {"anions_around": 4.167, "median_bond_angstrom": 1.756}, "Nb": {"anions_around": 5.292, "median_bond_angstrom": 1.948}}, "largest_force_left_ev_angstrom": 0.465, "structure_from_learned_potential": {"lattice_angstrom": [[11.88, 0.0, 0.0], [0.0, 11.88, 0.0], [0.0, 0.0, 11.88]], "sites_fractional": [["O", 0.9721, 0.5927, 0.3531], ["O", 0.1822, 0.9903, 0.2818], ["O", 0.4653, 0.4386, 0.2527], ["O", 0.6959, 0.3211, 0.108], ["Nb", 0.7526, 0.0375, 0.3664], ["Nb", 0.1697, 0.8158, 0.7336], ["O", 0.893, 0.0276, 0.2671], ["Nb", 0.1079, 0.023, 0.9567], ["O", 0.9807, 0.7285, 0.9491], ["O", 0.8227, 0.9094, 0.8214], ["Nb", 0.9668, 0.9115, 0.569], ["O", 0.4862, 0.2406, 0.6381], ["O", 0.4639, 0.778, 0.2283], ["O", 0.0828, 0.4376, 0.818], ["O", 0.2835, 0.4294, 0.9649], ["Nb", 0.235, 0.2566, 0.3307], ["Nb", 0.3076, 0.7417, 0.1966], ["Nb", 0.3582, 0.2781, 0.7307], ["O", 0.7505, 0.707, 0.9212], ["Nb", 0.741, 0.1654, 0.0758], ["O", 0.1472, 0.896, 0.584], ["O", 0.0884, 0.2311, 0.25], ["O", 0.5661, 0.7816, 0.6162], ["Ge", 0.6021, 0.404, 0.1879], ["O", 0.675, 0.7545, 0.1164], ["O", 0.7852, 0.4841, 0.9635], ["O", 0.1016, 0.3906, 0.4243], ["O", 0.3302, 0.8646, 0.7153], ["O", 0.7662, 0.7199, 0.3253], ["O", 0.5208, 0.0139, 0.6485], ["O", 0.6049, 0.3612, 0.8633], ["O", 0.4799, 0.5012, 0.5109], ["O", 0.9931, 0.5259, 0.628], ["Ge", 0.28, 0.6823, 0.4474], ["O", 0.3516, 0.6032, 0.1125], ["O", 0.3877, 0.7168, 0.5404], ["O", 0.7925, 0.0435, 0.9785], ["O", 0.8826, 0.3721, 0.2864], ["O", 0.595, 0.1567, 0.9996], ["O", 0.2486, 0.1892, 0.7019], ["O", 0.1625, 0.6205, 0.5069], ["Nb", 0.775, 0.3314, 0.4172], ["Nb", 0.6158, 0.1545, 0.609], ["Ge", 0.9032, 0.7226, 0.367], ["O", 0.2738, 0.8435, 0.101], ["O", 0.1972, 0.665, 0.7542], ["O", 0.823, 0.1858, 0.4005], ["Nb", 0.623, 0.7759, 0.2596], ["O", 0.203, 0.1246, 0.9909], ["Nb", 0.4414, 0.8869, 0.61], ["Nb", 0.0427, 0.5168, 0.4744], ["O", 0.6507, 0.9201, 0.3072], ["O", 0.1396, 0.6689, 0.1791], ["O", 0.9212, 0.0205, 0.6658], ["O", 0.2129, 0.1364, 0.4522], ["O", 0.1592, 0.6047, 0.9644], ["O", 0.1654, 0.9005, 0.8651], ["O", 0.3304, 0.5843, 0.3479], ["Nb", 0.8343, 0.5229, 0.6444], ["Ge", 0.5258, 0.2754, 0.9548], ["O", 0.9283, 0.7596, 0.5079], ["O", 0.6411, 0.5409, 0.1486], ["O", 0.6537, 0.3721, 0.327], ["Ge", 0.4078, 0.4628, 0.3887], ["O", 0.6931, 0.2867, 0.5501], ["O", 0.0394, 0.9722, 0.4319], ["O", 0.8044, 0.2358, 0.9013], ["O", 0.9828, 0.808, 0.2736], ["Nb", 0.9825, 0.3239, 0.1823], ["O", 0.5719, 0.6746, 0.387], ["O", 0.6929, 0.5771, 0.5788], ["O", 0.0392, 0.9658, 0.0902], ["O", 0.8, 0.4096, 0.7426], ["O", 0.8281, 0.9521, 0.471], ["O", 0.7051, 0.1101, 0.2122], ["O", 0.6335, 0.0878, 0.4669], ["Nb", 0.7495, 0.6154, 0.0539], ["O", 0.36, 0.9454, 0.4858], ["O", 0.8419, 0.6558, 0.7276], ["Nb", 0.2049, 0.5098, 0.8349], ["O", 0.2472, 0.792, 0.3537], ["Nb", 0.3418, 0.4481, 0.1081], ["O", 0.9017, 0.2217, 0.1009], ["O", 0.8845, 0.6312, 0.1224], ["O", 0.4079, 0.2392, 0.8777], ["O", 0.3342, 0.1865, 0.2545], ["O", 0.3289, 0.3489, 0.4284], ["Nb", 0.0243, 0.9547, 0.2487], ["Nb", 0.8386, 0.0719, 0.8286], ["Nb", 0.5567, 0.6424, 0.5319], ["Nb", 0.0492, 0.615, 0.0715], ["O", 0.0312, 0.4559, 0.1005], ["Ge", 0.7521, 0.3695, 0.8775], ["O", 0.7188, 0.1199, 0.7244], ["O", 0.243, 0.3933, 0.2104], ["O", 0.0043, 0.8152, 0.7156], ["O", 0.3099, 0.4318, 0.7334], ["O", 0.8608, 0.4468, 0.4939], ["Nb", 0.2092, 0.9843, 0.437], ["O", 0.9932, 0.0909, 0.8673], ["Nb", 0.8761, 0.7629, 0.8407], ["O", 0.4871, 0.3641, 0.0705]]}, "structure_after_r2scan": {"lattice_angstrom": [[11.885, 0.265, -0.528], [0.265, 11.487, 0.406], [-0.528, 0.406, 11.8]], "sites_fractional": [["O", 0.9853, 0.5602, 0.3392], ["O", 0.1556, 0.9896, 0.2772], ["O", 0.4797, 0.4494, 0.2401], ["O", 0.7143, 0.3295, 0.1289], ["Nb", 0.7246, 0.0367, 0.3824], ["Nb", 0.1798, 0.8196, 0.7332], ["O", 0.8439, 0.0297, 0.2444], ["Nb", 0.1238, 0.9835, 0.9888], ["O", 0.9827, 0.7761, 0.9552], ["O", 0.8171, 0.9472, 0.7908], ["Nb", 0.9697, 0.9546, 0.5692], ["O", 0.4703, 0.2483, 0.6435], ["O", 0.4535, 0.7807, 0.2012], ["O", 0.0556, 0.3831, 0.8561], ["O", 0.2813, 0.4447, 0.9386], ["Nb", 0.2624, 0.2477, 0.3143], ["Nb", 0.2976, 0.7473, 0.1876], ["Nb", 0.3415, 0.2527, 0.7328], ["O", 0.7535, 0.742, 0.8974], ["Nb", 0.7438, 0.1601, 0.123], ["O", 0.1488, 0.9018, 0.5742], ["O", 0.1048, 0.2425, 0.2458], ["O", 0.5769, 0.7749, 0.6196], ["Ge", 0.6171, 0.4238, 0.1871], ["O", 0.6609, 0.7834, 0.0919], ["O", 0.7714, 0.5057, 0.9568], ["O", 0.1376, 0.3802, 0.4446], ["O", 0.3415, 0.8419, 0.7205], ["O", 0.759, 0.6918, 0.3039], ["O", 0.5163, 0.0113, 0.6622], ["O", 0.6084, 0.3733, 0.8492], ["O", 0.5062, 0.4898, 0.5035], ["O", 0.0362, 0.5053, 0.655], ["Ge", 0.2887, 0.6714, 0.4445], ["O", 0.3388, 0.6169, 0.0953], ["O", 0.3967, 0.6977, 0.5462], ["O", 0.7923, 0.0433, 0.0081], ["O", 0.8944, 0.3455, 0.3129], ["O", 0.6141, 0.1693, 0.0118], ["O", 0.2646, 0.1318, 0.7149], ["O", 0.1708, 0.6175, 0.5006], ["Nb", 0.7862, 0.3281, 0.4386], ["Nb", 0.6022, 0.1591, 0.6242], ["Ge", 0.8964, 0.6814, 0.3622], ["O", 0.2385, 0.8657, 0.0934], ["O", 0.1793, 0.6642, 0.7529], ["O", 0.8134, 0.1685, 0.4211], ["Nb", 0.6169, 0.7732, 0.2394], ["O", 0.198, 0.1039, 0.0093], ["Nb", 0.4471, 0.8793, 0.6194], ["Nb", 0.0611, 0.4996, 0.4858], ["O", 0.6439, 0.9104, 0.3024], ["O", 0.1413, 0.669, 0.1669], ["O", 0.9509, 0.0842, 0.6293], ["O", 0.2238, 0.1373, 0.4463], ["O", 0.1063, 0.5824, 0.9413], ["O", 0.1774, 0.8931, 0.8664], ["O", 0.3342, 0.579, 0.3409], ["Nb", 0.869, 0.5496, 0.638], ["Ge", 0.5374, 0.2907, 0.9484], ["O", 0.9186, 0.6638, 0.5114], ["O", 0.6383, 0.5664, 0.1343], ["O", 0.6776, 0.4066, 0.3346], ["Ge", 0.4317, 0.4576, 0.3772], ["O", 0.6843, 0.2804, 0.5494], ["O", 0.0277, 0.0038, 0.4198], ["O", 0.8243, 0.2575, 0.8996], ["O", 0.9667, 0.8021, 0.3063], ["Nb", 0.9748, 0.3254, 0.193], ["O", 0.5631, 0.6889, 0.3817], ["O", 0.7169, 0.5869, 0.5638], ["O", 0.0175, 0.9548, 0.1075], ["O", 0.8054, 0.4388, 0.7363], ["O", 0.829, 0.9308, 0.4799], ["O", 0.6588, 0.1368, 0.2464], ["O", 0.6246, 0.0722, 0.4871], ["Nb", 0.7399, 0.6469, 0.0329], ["O", 0.3616, 0.9351, 0.4854], ["O", 0.8794, 0.6631, 0.7421], ["Nb", 0.1494, 0.4811, 0.8114], ["O", 0.2551, 0.7901, 0.3427], ["Nb", 0.3477, 0.4575, 0.0825], ["O", 0.8994, 0.2121, 0.1176], ["O", 0.8766, 0.6575, 0.109], ["O", 0.415, 0.2404, 0.8831], ["O", 0.3437, 0.1478, 0.2541], ["O", 0.3713, 0.3282, 0.4072], ["Nb", 0.9893, 0.9554, 0.2581], ["Nb", 0.8365, 0.0934, 0.8714], ["Nb", 0.5672, 0.6403, 0.5275], ["Nb", 0.0356, 0.6234, 0.0625], ["O", 0.0055, 0.4637, 0.1083], ["Ge", 0.7553, 0.3936, 0.8648], ["O", 0.6982, 0.1402, 0.752], ["O", 0.2661, 0.3832, 0.186], ["O", 0.0027, 0.846, 0.7085], ["O", 0.248, 0.3916, 0.7199], ["O", 0.8904, 0.4245, 0.516], ["Nb", 0.2049, 0.9841, 0.43], ["O", 0.9909, 0.0582, 0.8921], ["Nb", 0.8827, 0.7989, 0.8282], ["O", 0.5012, 0.3855, 0.0549]]}, "run_times": ["r²SCAN and HSE06 on the channel's crystal in our DFT code (8 atoms): 8 s on 16 vCPUs (Intel Xeon).", "melt and quench of the insulator on the channel with PET-MAD, 10 runs (282 atoms): 559 to 1,626 s each on 16 vCPUs (AMD EPYC, Intel Xeon).", "r²SCAN relaxation of the stack in our DFT code, 10 runs (378 atoms): 325 to 1,506 s each on 16 vCPUs (Intel Xeon).", "melt, quench and vibrations of the glass with PET-MAD, on its energy's gradient, 6 runs (102 atoms): 2,762 to 3,684 s each on 4 vCPUs (AMD EPYC).", "r²SCAN relaxation of the glass in our DFT code, 6 runs (102 atoms): 316 to 903 s each on 16 vCPUs (AMD EPYC, Intel Xeon).", "levels of the glass in our DFT code, once with HSE06 and twice with dielectric-dependent PBE0, 6 runs (102 atoms): 249 to 845 s each on 16 vCPUs (AMD EPYC, Intel Xeon)."]}